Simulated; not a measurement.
{"material": "amorphous Hf₆₃Sc₃₂La₅ oxide", "family": "amorphous high-κ oxides", "design": {"base": "Hf", "second": "Sc", "second_percent": 32, "third": "La", "third_percent": 5, "fourth": null, "fourth_percent": 0, "nitrogen": 0}, "nominal_atomic_percent": {"Hf": 22.38, "La": 1.78, "O": 64.48, "Sc": 11.37}, "method": "The learned potential PET-MAD-S 1.6 cooled 6 melts of about 101 atoms (starting temperature 4200 to 4400 K) at 92 to 290 K/ps, with its pressure corrected to DFT's, to 45% of their starting temperature, and then to 300 K in a few ps. r²SCAN+rVV10 then relaxed each glass's atoms and volume at 0 K. Springs kept the hot anions from pairing. So fast a quench leaves more disorder than a real glass has, and the composition may really crystallise or unmix. VASP then calculated the cells in r²SCAN+rVV10 at one k-point, without spin. A cell counts as relaxed if no force is over 0.15 eV/Å. A learned potential proposes how the ions follow a strain or a field, and directions in which it slides are pinned. That can leave one cell's modulus a fifth too high. The moduli are Voigt's averages, an upper bound. Neighbours are counted within 1.32 times the cation's usual distance to its three nearest anions, and their means are over the cations. The mean bond length averages each kind of bond's median. The formation energy is from the elements' crystals and molecules, whose runs had their own cutoff and k-meshes, with no correction. The electrons' responses are plain r²SCAN's. The spectrum is of independent electrons on a finer mesh, with the empty bands raised by HSE06's shift. Tauc's line is fitted where α is 30,000 to 200,000 per cm, and no gap is given where it ends well below the cells' lowest transitions. The index is at 633 nm, from ε∞ in a finite field, with that spectrum's dispersion.", "check_against_measurements": {"summary": "Against measurements on dense films and bulk glasses of oxides and oxynitrides, this method's mean error, and its root-mean-square error in a change, were: density 1% low and 5% (45 cases); Young's modulus 18% low and 21% (29 cases); index 1% high and 3% (34 cases); dielectric constant κ 3% low and 37% (76 cases); Tauc gap 13% low and 23% (31 cases, and 1 with no value). Over amorphous materials of all sorts, they were 1% high and 2% for 50 bond lengths, and 1% high and 13% for 53 coordination numbers. No formation energy or thermal conductivity was compared.", "properties": {"density": {"bar": "met", "least_change_taken_as_resolved": "12%"}, "Young's modulus": {"bar": "missed, with an error in a change of 21% (23% among films), against a bar of 11% and 64% for predicting no change", "least_change_taken_as_resolved": "26%"}, "refractive index": {"bar": "missed, with an error in a change of 4.1% among films, against a bar of 3.5% and 19% for predicting no change", "least_change_taken_as_resolved": "7%"}, "dielectric constant κ": {"bar": "missed, with an error in a change of 37% (45% among films), against a bar of 15% and 90% for predicting no change", "least_change_taken_as_resolved": "57%"}, "Tauc gap": {"bar": "missed, with an error in a change of 23%, against a bar of 9% and 39% for predicting no change", "least_change_taken_as_resolved": "26%"}, "mean bond length": {"bar": "missed, with an error in a change of 2.7% among films, against a bar of 2% and 22% for predicting no change", "least_change_taken_as_resolved": "4%"}, "mean coordination number": {"bar": "missed, with an error in a change of 13% (15% among films), against a bar of 10% and 69% for predicting no change", "least_change_taken_as_resolved": "17%"}}}, "density_g_per_cm3": {"mean": 7.65, "standard_error": 0.059, "cells": 6}, "youngs_modulus_gpa": {"mean": 136.498, "standard_error": 8.844, "cells": 5}, "refractive_index": {"mean": 2.088, "standard_error": 0.005, "cells": 4}, "static_dielectric_constant": {"mean": 20.102, "standard_error": 0.215, "cells": 4}, "tauc_gap_ev": {"mean": 5.497, "standard_error": 0.054, "cells": 4}, "mean_coordination": {"mean": 6.223, "standard_error": 0.047, "cells": 6}, "mean_bond_length_angstrom": {"mean": 2.128, "standard_error": 0.002, "cells": 6}, "formation_energy_ev_per_atom": {"mean": -3.761, "standard_error": 0.006, "cells": 6}, "reuss_lower_bound_on_youngs_modulus_gpa": 122.194, "neighbours": {"Hf": {"O": {"number": 6.259, "median_distance_angstrom": 2.095}}, "La": {"O": {"number": 7.0, "median_distance_angstrom": 2.505}}, "O": {"Hf": {"number": 2.167, "median_distance_angstrom": 2.095}, "La": {"number": 0.197, "median_distance_angstrom": 2.505}, "Sc": {"number": 1.067, "median_distance_angstrom": 2.125}}, "Sc": {"O": {"number": 6.029, "median_distance_angstrom": 2.125}}}, "spectrum": {"note": "Near and below the gap it includes the defect states that so fast a quench leaves.", "photon_energy_ev": [4.5, 5.0, 5.5, 6.0, 6.5, 7.0, 7.5, 8.0, 8.5], "epsilon_2": [0.0, 0.006, 0.041, 0.429, 1.591, 3.297, 4.736, 5.353, 5.548]}, "notes_on_the_results": {"remarks": ["1 of the 6 melts showed Bragg peaks at first, and ended amorphous only when cooled again, faster.", "Cell 4 gave no elastic constants. They came out unstable, which this method's noise can cause.", "HSE06's highest filled and lowest empty levels at Γ, which may be a defect's, lie 5.57, 4.92, 5.35, 5.52 eV apart in the cells. It puts the six levels on each side of the gap 1.17 eV further apart, on average, than r²SCAN does.", "Tauc's line is fitted to the cells' mean r²SCAN spectrum of independent electrons, raised by that much, where α is 30,000 to 200,000 cm⁻¹. α first reaches 10,000 cm⁻¹ at 5.65 eV and 100,000 cm⁻¹ at 6.25 eV.", "The cells' own indices are 2.084, 2.087, 2.101, 2.080, and those cells' mean density is 7.676 g/cm³."]}, "run_times": ["melt and quench on the learned potential PET-MAD-S 1.6 (with VASP's single points, to correct its pressure), 6 runs (96 to 104 atoms): 6,813 to 11,972 s each on 4 vCPUs (AMD EPYC).", "r²SCAN+rVV10 relaxation in VASP, 6 runs (96 to 104 atoms): 769 to 1,343 s each on 16 vCPUs (AMD EPYC, Intel Xeon).", "r²SCAN response to a field in VASP, 4 runs (99 to 104 atoms): 1,399 to 4,602 s each on 16 vCPUs (AMD EPYC, Intel Xeon).", "r²SCAN+rVV10 force constants in VASP, 4 runs (99 to 104 atoms): 1,242 to 1,693 s each on 16 vCPUs (AMD EPYC).", "r²SCAN+rVV10 elastic constants in VASP, 5 runs (96 to 104 atoms): 1,011 to 1,949 s each on 16 vCPUs (AMD EPYC, Intel Xeon).", "HSE06 levels in VASP, 4 runs (99 to 104 atoms): 434 to 542 s each on 16 vCPUs (AMD EPYC).", "r²SCAN optical spectrum in VASP, 4 runs (99 to 104 atoms): 673 to 1,267 s each on 16 vCPUs (AMD EPYC, Intel Xeon).", "r²SCAN+rVV10 elastic constants in VASP, with no result: 2,021 s on 16 vCPUs (AMD EPYC)."]}